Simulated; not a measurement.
{"formula": "TiF3", "space_group": "Cmmm", "property": "band gap and magnetic moments under pressure", "method": {"name": "r²SCAN+U (U = 1.4 eV on Ti), from cells of slightly less and more volume with the shape and atoms relaxed, at 0 K", "program": "dft", "known_error": "In our tests of r²SCAN on nine mostly stiff crystals without moments, the gap's dE/d ln V was on average 1.0 eV from the measured one and its dE/dP 7 meV per GPa, though a soft crystal's error per GPa can be many times that, and those tests say nothing of a magnet's slopes."}, "notes": ["The remaining notes are on the crystal's structure and ground state.", "In our tests on five chlorides and bromides, the gap in r²SCAN with a U was up to 1.5 eV too narrow. We have tested no fluoride, whose gap may be several eV too narrow.", "r²SCAN+U can choose the wrong magnetic order, or give one to a crystal that really has none.", "A U can give moments to a compound with one d electron that really has none, as it does the metal SrVO₃, and VO₂, whose ions really pair.", "With a U, an order of the d orbitals can distort a crystal far more than it really does."], "values": {"gap_slope_with_pressure_meV_per_GPa": -17.1, "gap_slope_with_log_volume_eV": 1.81, "least_direct_gap_slope_with_log_volume_eV": 1.75, "log_moment_slope_with_log_volume": 0.17, "hydrostatic_bulk_modulus_GPa": 106}, "structure": {"cell": {"a": 5.422, "b": 5.707, "c": 3.971}, "sites": [["Ti", "2a", 0, 0, 0], ["F", "2d", 0, 0, 0.5], ["F", "4e", 0.25, 0.25, 0]], "relaxed_in": "r²SCAN+U (U = 1.4 eV on Ti)", "starting_structure": "a calculated one from the Materials Project"}, "ground_state": {"method": "r²SCAN+U", "program": "dft", "energy_above_hull_meV_per_atom": 19, "band_gap_eV": 1.41, "magnetic_order": "antiferromagnetic"}, "notes_on_the_results": {"notes": ["With 2% less and more volume (steps of 0.02 in ln V), and the shape and atoms relaxed, in the same magnetic order, the pressure changes by +2.21 and −2.03 GPa, which is a bulk modulus of 106 GPa. Each 1% of volume changes a by 0.41%, b by 0.25% and c by 0.34%.", "The r²SCAN+U gap changes by −37 meV when squeezed and by +35 meV when stretched, so dE/d ln V is 1.81 eV and dE/dP is −17.1 meV per GPa.", "The least direct gap changes by −36 meV when squeezed and by +34 meV when stretched, so its dE/d ln V is 1.75 eV and its dE/dP is −16.6 meV per GPa.", "The integral of the spin density's size, which is 0.25 μB per atom, changes by −0.35% when squeezed and by +0.33% when stretched, so d ln m/d ln V is 0.17.", "The remaining notes are on the crystal's structure and ground state.", "The crystal's relaxation began in space group Pm-3m with 4 atoms in the primitive cell, and didn't keep that symmetry.", "The crystal lies 19 meV per atom above another structure of this formula, one from the Materials Project in space group C2/c."]}, "run_times": {"this_property": ["r²SCAN+U relaxation in a fixed cell, 6 runs (8 atoms, 300 k-points, spin-polarised, 1 step): 6 to 9 s each on 16 vCPUs (AMD EPYC), summing to 46 s.", "r²SCAN+U single point with band energies, 2 runs (8 atoms, 300 k-points, spin-polarised): 14 s (bands at 45 k-points) and 14 s (bands at 53 k-points) on 4 vCPUs (AMD EPYC).", "r²SCAN+U single point with band energies (8 atoms, 300 k-points, bands at 53 k-points, spin-polarised): 18 s on 16 vCPUs (AMD EPYC).", "Together these used 19 vCPU-minutes."]}}